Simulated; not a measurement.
{"material": "amorphous SiO₂/largely crystalline HfO₂ with an oxide layer of 75% Dy and 25% Rb", "family": "dipole layers between amorphous silica and largely crystalline hafnia", "design": {"dopant": "Rb", "codopant": "Dy", "share": 75}, "added_cations_1e14_per_cm2": {"Dy": 5.44, "Rb": 1.81}, "method": "Learned potentials made this structure. NEP89 quenched the two films, and PET-MAD relaxed them, and then, with every mass set to 25 u, melted the middle of the stack at 5000 K, held it at 3200 K for 4.5 ps, cooled it to 1400 K in 9 ps and then to 100 K, and relaxed it. r²SCAN in our DFT code at 500 eV (PAW, Γ point, dipole correction) then relaxed it for up to 12 steps, towards 0.12 eV/Å. Atoms tagged 0 stayed where the potentials put them, and those tagged 2 moved as one body. The undoped stacks' and crystalline oxides' values were calculated beforehand in our DFT code, with the same PAW files. A threshold shift is the vacuum step of a blank, which is the same stack with a layer of HfO₂, less this stack's. The learned potential is poor for open 4f shells, so it melted Y in place of Dy, and only the DFT relaxation tells the two apart. There Dy is trivalent, with its 4f electrons held in the core, so their levels are left out of the gap.", "check_against_measurements": "This method missed its check: for six elements, differences between mean shifts were 0.32 V off, where 0.25 was allowed and predicting no change gives 0.44. That supports a large change's direction, and not its size. The other quantities are unchecked. Measured with Dy alone, in other stacks: about −0.25 V from a 1 nm cap, of which an unknown share reached the interface (Van Elshocht et al., Journal of Vacuum Science and Technology B 27, 209, 2009). No measured shift was compared for Rb.", "limits": "There is no silicon channel, gate metal or fixed charge, and the layer was put at the interface by hand. The potentials have no explicit long-range electrostatics. PET-MAD's energies favour large dipoles more than r²SCAN's do, so it probably exaggerates differences between layers. The slab's free faces can set its gap. The melt's height is fixed by an assumed volume for each oxide, which the added thickness mostly repeats.", "note": "This is one small glass. Its step scatters from glass to glass by 0.6 to 1.2 V, depending on the layer, so only the mean of many is a prediction. A state's shares are as our DFT code divides it among the atoms, and another division would give other shares.", "caution": "Some of these results are doubtful; see the notes after them.", "zero_of_the_shifts": "The blank only adds HfO₂ to HfO₂, which should shift nothing, yet its vacuum step lies 0.26 ± 0.05 V from that of the stack with no layer, for an unknown cause. So the zero of these shifts is unsure by about that much, and those from the blank were mostly more negative than the measured ones.", "threshold_shift_of_all_cells_V": {"mean": -0.789, "standard_error": 0.092, "cells": 127, "mean_from_the_stack_with_no_layer": -0.521}, "r2SCAN": {"vacuum_step_hafnia_less_silica_eV": -0.011, "slab_gap_eV": 3.771, "highest_filled_state_shares": {"O": 0.95, "Si": 0.0, "Hf": 0.03, "Dy": 0.01, "Rb": 0.0}, "lowest_empty_state_shares": {"O": 0.61, "Si": 0.24, "Hf": 0.01, "Dy": 0.15, "Rb": 0.0}, "threshold_shift_V": -1.78, "largest_force_left_eV_per_angstrom": 0.119, "dopants": {"Dy": {"effective_coordination_number": 4.74, "oxygen_bond_angstrom": 2.219, "share_of_its_oxygens_on_Si": 0.39, "share_of_its_oxygens_on_Hf": 0.57}, "Rb": {"effective_coordination_number": 5.98, "oxygen_bond_angstrom": 2.89, "share_of_its_oxygens_on_Si": 0.45, "share_of_its_oxygens_on_Hf": 0.64}}, "Si_O_Si_bridges": 44, "oxygens_on_one_Si": 8, "O_O_bonds": 0}, "structure_from_the_learned_potentials": {"cell_angstrom": [10.5, 10.5, 29.0], "elements": "O O Si O Si O Si O O O O Si O Si O O Si O O O O O O Si O O O O Si O O O Si Si Si O O Si O O Si O Si O O Si Si O O Si O Si Si O Si Si O O O O O O O O O O O Si O O Si Si Hf O O Hf O Hf Hf O O O O O O Hf O Hf O O O O O Hf Hf O Hf Hf O O Hf Hf O O Hf Hf Hf O O Hf O Hf O O O O O O Hf Hf O O O Hf O Hf O O O O O O O O O O O O Hf O O O Hf Hf O O Dy O Dy Dy Dy Rb O Rb O O O Dy O O O Dy", "tags": "111000110001001010101111110011110111101001001100010100001011100110110101222222112212222211212222122111211211212111222212121211211121111121121121111111111111111111", "positions_angstrom": [[7.853, 3.112, 9.992], [3.165, 5.285, 9.806], [10.44, 5.621, 11.735], [10.055, 2.446, 8.829], [4.059, 4.326, 5.879], [10.076, 6.903, 7.671], [2.447, 6.562, 10.515], [10.312, 2.483, 14.199], [9.13, 8.247, 5.792], [6.52, 6.773, 7.634], [8.006, 0.011, 5.724], [4.271, 8.938, 10.44], [5.602, 4.932, 5.813], [1.937, 6.441, 5.571], [1.375, 7.334, 9.585], [5.473, 0.71, 6.462], [6.213, 5.34, 12.139], [7.048, 4.171, 7.866], [6.848, 6.908, 12.227], [9.766, 10.467, 7.577], [8.919, 0.369, 10.047], [5.354, 8.245, 9.473], [3.246, 10.076, 9.757], [3.57, 1.142, 9.338], [5.133, 3.572, 9.258], [9.532, 6.958, 11.643], [3.003, 5.303, 5.033], [2.064, 6.485, 7.197], [8.482, 0.154, 11.606], [3.062, 0.045, 14.588], [2.912, 2.691, 9.7], [4.633, 5.075, 12.395], [3.913, 1.186, 6.306], [8.077, 7.605, 11.392], [6.672, 4.028, 9.426], [5.042, 9.668, 11.682], [1.596, 5.855, 11.691], [9.46, 9.825, 6.087], [6.559, 5.204, 10.512], [7.665, 1.368, 7.919], [1.809, 9.397, 5.829], [7.924, 7.657, 9.76], [6.841, 5.403, 6.811], [6.835, 9.361, 7.838], [8.068, 9.121, 11.906], [9.464, 3.277, 10.174], [6.793, 7.977, 8.693], [0.389, 10.054, 5.304], [3.007, 0.001, 5.596], [5.466, 0.746, 11.613], [3.948, 2.685, 5.587], [3.644, 4.033, 8.913], [1.074, 7.456, 8.032], [0.328, 6.162, 5.266], [9.141, 1.09, 8.594], [9.542, 6.713, 6.144], [4.469, 1.557, 12.642], [3.537, 4.511, 7.36], [9.709, 0.429, 12.625], [5.035, 1.231, 10.097], [10.083, 4.772, 10.342], [3.166, 1.264, 7.751], [1.465, 8.93, 7.392], [10.333, 4.978, 13.162], [3.422, 7.71, 11.063], [2.218, 7.992, 5.067], [9.632, 2.659, 11.626], [3.858, 1.437, 14.309], [8.254, 5.712, 6.031], [1.54, 1.948, 12.198], [6.946, 0.243, 6.968], [0.036, 1.866, 12.733], [9.851, 8.793, 23.529], [2.848, 2.296, 21.96], [8.097, 4.7, 23.956], [8.1, 0.886, 22.441], [9.846, 2.298, 21.958], [4.599, 0.886, 22.444], [4.788, 5.249, 18.421], [8.091, 1.195, 20.273], [2.848, 7.544, 21.944], [1.1, 9.938, 23.961], [7.937, 8.87, 19.792], [8.103, 9.942, 23.962], [9.85, 5.016, 22.141], [6.35, 8.795, 23.533], [6.348, 10.271, 22.152], [1.101, 6.132, 22.424], [7.041, 0.938, 11.884], [6.475, 1.427, 18.068], [4.596, 9.941, 23.967], [2.872, 6.117, 18.239], [9.855, 7.544, 21.941], [2.85, 3.549, 23.542], [6.349, 3.552, 23.537], [8.097, 2.256, 23.913], [2.928, 2.232, 19.857], [9.848, 3.55, 23.54], [9.851, 10.27, 22.145], [6.412, 6.554, 18.326], [1.91, 9.046, 15.658], [8.142, 5.173, 18.638], [4.601, 2.254, 23.917], [4.391, 3.603, 19.477], [6.25, 7.781, 19.909], [1.1, 0.885, 22.44], [9.827, 2.548, 19.865], [1.047, 6.399, 20.208], [1.099, 7.496, 23.9], [9.877, 7.871, 19.852], [1.1, 4.694, 23.958], [0.994, 5.133, 18.462], [8.351, 2.902, 15.974], [9.85, 6.546, 18.247], [6.35, 5.017, 22.136], [8.102, 7.502, 23.895], [6.345, 2.297, 21.957], [2.851, 5.014, 22.143], [2.828, 7.741, 19.643], [8.1, 6.135, 22.422], [2.297, 8.83, 17.679], [4.601, 4.698, 23.958], [8.19, 6.375, 20.289], [2.849, 8.793, 23.532], [1.041, 1.128, 20.32], [9.178, 7.768, 16.555], [1.095, 2.251, 23.914], [4.594, 6.332, 20.286], [9.921, 1.298, 18.273], [9.926, 9.067, 18.15], [6.351, 7.547, 21.943], [2.999, 7.39, 15.239], [6.513, 4.016, 18.27], [2.662, 1.197, 18.241], [0.165, 8.169, 15.356], [1.189, 8.932, 20.001], [4.603, 7.501, 23.895], [4.574, 8.764, 19.532], [6.358, 2.454, 19.797], [2.849, 10.269, 22.148], [8.417, 5.966, 16.106], [4.681, 1.227, 20.369], [4.6, 6.133, 22.423], [1.109, 10.413, 18.443], [7.086, 4.479, 13.171], [4.663, 4.64, 16.49], [3.088, 3.41, 12.135], [1.317, 3.61, 19.687], [8.131, 10.445, 18.266], [6.267, 2.863, 16.37], [8.755, 4.461, 14.491], [5.661, 8.364, 14.321], [5.185, 1.441, 15.2], [4.713, 10.093, 17.209], [7.701, 9.051, 16.586], [0.905, 0.26, 16.403], [1.331, 4.356, 16.599], [2.933, 5.223, 15.423], [8.101, 3.705, 20.106], [3.146, 2.946, 14.301], [9.765, 3.959, 18.265], [0.053, 2.348, 16.334]]}, "structure_after_r2SCAN": {"cell_angstrom": [10.5, 10.5, 29.0], "elements": "O O Si O Si O Si O O O O Si O Si O O Si O O O O O O Si O O O O Si O O O Si Si Si O O Si O O Si O Si O O Si Si O O Si O Si Si O Si Si O O O O O O O O O O O Si O O Si Si Hf O O Hf O Hf Hf O O O O O O Hf O Hf O O O O O Hf Hf O Hf Hf O O Hf Hf O O Hf Hf Hf O O Hf O Hf O O O O O O Hf Hf O O O Hf O Hf O O O O O O O O O O O O Hf O O O Hf Hf O O Dy O Dy Dy Dy Rb O Rb O O O Dy O O O Dy", "tags": "111000110001001010101111110011110111101001001100010100001011100110110101222222112212222211212222122111211211212111222212121211211121111121121121111111111111111111", "positions_angstrom": [[7.87, 3.132, 9.991], [3.183, 5.343, 9.775], [10.485, 5.62, 11.698], [10.055, 2.446, 8.829], [4.059, 4.326, 5.879], [10.076, 6.903, 7.671], [2.476, 6.611, 10.507], [10.449, 2.49, 14.113], [9.13, 8.247, 5.792], [6.52, 6.773, 7.634], [8.006, 0.011, 5.724], [4.297, 8.967, 10.43], [5.602, 4.932, 5.813], [1.937, 6.441, 5.571], [1.388, 7.368, 9.58], [5.473, 0.71, 6.462], [6.263, 5.375, 12.142], [7.048, 4.171, 7.866], [6.866, 6.95, 12.219], [9.766, 10.467, 7.577], [8.953, 0.337, 10.023], [5.338, 8.233, 9.443], [3.266, 10.116, 9.783], [3.598, 1.165, 9.326], [5.152, 3.649, 9.31], [9.542, 6.933, 11.628], [3.003, 5.303, 5.033], [2.064, 6.485, 7.197], [8.547, 0.153, 11.587], [3.27, 0.038, 14.397], [2.961, 2.713, 9.693], [4.686, 5.097, 12.385], [3.913, 1.186, 6.306], [8.103, 7.616, 11.384], [6.701, 4.067, 9.438], [5.134, 9.712, 11.612], [1.629, 5.887, 11.662], [9.46, 9.825, 6.087], [6.632, 5.254, 10.512], [7.665, 1.368, 7.919], [1.809, 9.397, 5.829], [7.934, 7.687, 9.754], [6.841, 5.403, 6.811], [6.835, 9.361, 7.838], [8.128, 9.126, 11.912], [9.484, 3.285, 10.164], [6.793, 7.977, 8.693], [0.389, 10.054, 5.304], [3.007, 0.001, 5.596], [5.553, 0.788, 11.491], [3.948, 2.685, 5.587], [3.664, 4.067, 8.925], [1.074, 7.456, 8.032], [0.328, 6.162, 5.266], [9.141, 1.09, 8.594], [9.542, 6.713, 6.144], [4.554, 1.627, 12.477], [3.537, 4.511, 7.36], [9.793, 0.416, 12.578], [5.128, 1.226, 9.957], [10.134, 4.767, 10.307], [3.166, 1.264, 7.751], [1.465, 8.93, 7.392], [10.43, 4.927, 13.095], [3.44, 7.757, 11.07], [2.218, 7.992, 5.067], [9.656, 2.638, 11.597], [4.039, 1.443, 14.163], [8.254, 5.712, 6.031], [1.6, 1.939, 12.067], [6.946, 0.243, 6.968], [0.122, 1.852, 12.662], [10.152, 8.77, 23.339], [3.148, 2.273, 21.77], [8.397, 4.677, 23.766], [8.4, 0.862, 22.251], [10.146, 2.275, 21.768], [4.899, 0.862, 22.254], [5.083, 5.226, 18.262], [8.385, 1.174, 20.079], [3.148, 7.52, 21.754], [1.4, 9.914, 23.771], [8.213, 8.854, 19.575], [8.403, 9.919, 23.772], [10.15, 4.993, 21.951], [6.65, 8.771, 23.343], [6.648, 10.247, 21.962], [1.401, 6.108, 22.234], [7.116, 0.961, 11.826], [6.732, 1.392, 17.899], [4.896, 9.918, 23.777], [3.167, 6.092, 18.002], [10.155, 7.521, 21.751], [3.15, 3.526, 23.352], [6.649, 3.529, 23.347], [8.397, 2.233, 23.723], [3.22, 2.205, 19.677], [10.148, 3.527, 23.35], [10.151, 10.247, 21.956], [6.7, 6.527, 18.145], [2.157, 9.046, 15.486], [8.429, 5.15, 18.425], [4.901, 2.231, 23.727], [4.66, 3.579, 19.296], [6.541, 7.755, 19.726], [1.4, 0.862, 22.25], [10.112, 2.531, 19.687], [1.362, 6.376, 20.015], [1.399, 7.472, 23.71], [10.162, 7.849, 19.674], [1.4, 4.671, 23.768], [1.282, 5.113, 18.284], [8.569, 2.86, 15.907], [10.159, 6.527, 18.074], [6.65, 4.994, 21.946], [8.402, 7.478, 23.705], [6.645, 2.273, 21.767], [3.151, 4.991, 21.954], [3.108, 7.718, 19.457], [8.4, 6.111, 22.232], [2.567, 8.817, 17.499], [4.901, 4.675, 23.768], [8.491, 6.356, 20.089], [3.149, 8.769, 23.342], [1.339, 1.099, 20.129], [9.466, 7.753, 16.4], [1.395, 2.228, 23.724], [4.88, 6.303, 20.091], [10.206, 1.274, 18.103], [10.211, 9.044, 17.961], [6.652, 7.524, 21.753], [3.318, 7.451, 15.079], [6.782, 3.988, 18.123], [2.938, 1.196, 18.036], [0.439, 8.11, 15.18], [1.475, 8.908, 19.824], [4.903, 7.477, 23.705], [4.857, 8.731, 19.352], [6.644, 2.425, 19.626], [3.149, 10.245, 21.958], [8.667, 5.91, 16.059], [4.974, 1.203, 20.176], [4.9, 6.11, 22.233], [1.39, 10.404, 18.274], [7.166, 4.514, 13.144], [4.964, 4.612, 16.324], [3.11, 3.454, 12.11], [1.617, 3.584, 19.492], [8.419, 10.442, 18.069], [6.476, 2.814, 16.243], [8.874, 4.422, 14.439], [5.967, 8.633, 14.256], [5.405, 1.425, 14.985], [4.961, 10.086, 17.068], [8.0, 9.04, 16.379], [1.159, 0.256, 16.228], [1.596, 4.374, 16.414], [3.237, 5.311, 15.349], [8.404, 3.688, 19.911], [3.283, 2.918, 14.202], [10.07, 3.931, 18.076], [0.34, 2.376, 16.222]]}, "notes_on_the_results": {"known_limit": "Where our DFT code holds a lanthanide's 4f shell in the core, it uses pslibrary's PAW files with an added f projector. That projector was set by agreement with VASP, so a repeat in VASP isn't wholly independent. "}, "run_times": ["melt and quench of 2 cells with the learned potential PET-MAD, 64 runs (162 atoms): 2,013 to 7,165 s each on 4 vCPUs (AMD EPYC, Intel Xeon).", "r²SCAN relaxation in our DFT code, 127 runs (162 atoms): 134 to 1,082 s each on 16 vCPUs (AMD EPYC, Intel Xeon).", "HSE06 single point in our DFT code, 4 runs (162 atoms): 441 to 840 s each on 16 vCPUs (AMD EPYC, Intel Xeon)."]}